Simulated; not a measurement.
{"formula": "BiGaO3", "space_group": "Cm", "property": "refractive index and optical absorption", "method": {"name": "r²SCAN by independent particles, moved to HSE06's gap, without excitons, local fields, phonons or spin–orbit coupling", "program": "dft", "known_error": "In our tests on 54 crystals with direct gaps over 1.2 eV, it missed the refractive index measured below the gap by 3% on average, while Abbe numbers were about a quarter too high, and absorption near the edge was often only half the measured."}, "notes": ["If p, d or f levels of Bi form a band edge, spin–orbit coupling mixes them, which can shrink the spread between polarisations.", "The onsets share the error of HSE06's gap. In our tests on 56 compounds of Tl, Pb or Bi, HSE06 without spin–orbit coupling missed the measured gap by 0.5 eV on average, and was usually too wide.", "Coordinates of k are in the reciprocal axes of the conventional cell.", "The remaining notes are on the crystal's structure and ground state.", "With spin–orbit coupling a gap in r²SCAN is usually too narrow, so it needn't be nearer the real one than the gap without."], "caution": "Some of these results are doubtful; see the notes after them.", "structure": {"cell": {"a": 5.256, "b": 5.232, "c": 4.744, "beta": 92.81}, "sites": [["Bi", "2a", 0, 0, 0], ["Ga", "2a", 0.4519, 0, 0.5629], ["O", "2a", 0.4249, 0, 0.178], ["O", "4b", 0.1993, 0.247, 0.6998]], "relaxed_in": "r²SCAN", "starting_structure": "a calculated one from the Open Quantum Materials Database"}, "values": {"refractive_index_at_long_wavelengths": 2.22, "electronic_permittivity": 4.91, "refractive_index_at_589_nm": 2.29, "refractive_index_at_589_nm_by_polarisation": {"at 14° from c": 2.19, "along b": 2.33, "at 17° from a": 2.34}, "birefringence_at_long_wavelengths": 0.125, "birefringence_at_589_nm": 0.146, "abbe_number": 23, "onset_of_direct_absorption_at_1_per_μm_eV": 4.1, "onset_above_band_gap_eV": 0.76, "onset_of_direct_absorption_at_10_per_μm_eV": 4.63, "direct_absorption_at_589_nm_per_μm": 0, "efficiency_of_an_ideal_solar_cell_0.5_μm_thick_by_direct_absorption_percent": 0.0}, "ground_state": {"method": "r²SCAN", "program": "dft", "energy_above_hull_meV_per_atom": 28, "magnetic_order": "none"}, "notes_on_the_results": {"notes": ["Every transition is moved up by 0.64 eV, which makes the least direct gap 4.08 eV, as in HSE06. The band gap in HSE06 is 3.34 eV, and without phonons nothing is absorbed between the two.", "The transition across r²SCAN's least direct gap, at the zone-boundary point k = (0.5, 0.5, 0), is allowed: its Kane energy 2|p|²/m is 2.46 eV, as a mean over polarisations.", "Some polarisation reaches 1 per μm at 4.09 eV, and at 4.54 eV all of them do, a spread of 0.46 eV. The first polarisation lies along b and the last at 7° from c, 90° apart.", "Up to 11 eV, the mean ε₂, smoothed, has peaks of 7.3 at 6.6 eV and 8.8 at 7.4 eV.", "Spin–orbit coupling, which is left out, narrows the least direct gap by 0.33 eV, and may move the onsets by as much. A solar cell's efficiency could be far from this one.", "The remaining notes are on the crystal's structure and ground state.", "The crystal's relaxation moved far from the starting structure.", "Another structure of this formula, a measured one (COD 4002370) in space group Pcca, lies 13 meV per atom below the crystal.", "Without spin–orbit coupling, a wide gap in r²SCAN of an oxide of Bi is typically within about 10% of the measured edge of absorption."]}, "run_times": {"this_property": ["HSE06 single point (5 atoms, 144 k-points): 9 s on 16 vCPUs (AMD EPYC).", "r²SCAN single point with independent-particle optics, 2 runs (5 atoms, 256 k-points): 9 s (1 k-point for the optics, 9 empty bands) and 4.5 min (16 empty bands) on 4 vCPUs (AMD EPYC).", "Together these used 21 vCPU-minutes."]}}